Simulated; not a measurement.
{"formula": "RbPrSe2", "space_group": "R-3m", "property": "infrared spectrum", "method": {"name": "r²SCAN+rVV10, from the harmonic vibrations at Γ and the Born charges, with the response to a field in r²SCAN", "program": "our DFT code", "known_error": "In our tests of r²SCAN on 200 measured infrared and Raman lines of 41 crystals, half of the frequencies were within 1.6% and nine in ten within 7%, soft ones worst, but no intensity was compared with a measurement; none of those tests used our PAW files with 4f in the core."}, "notes": ["By symmetry, the optical modes are A1g + Eg, seen in Raman spectra alone; and 2A2u + 2Eu, seen in infrared spectra alone.", "Only a few kinds of bond are examined in naming a mode's motion, so it may also stretch others.", "The lines are at their harmonic, transverse frequencies. Stability away from Γ wasn't calculated. Intensities are areas, averaged over directions and for a mole of the formula as it's written. A relative one has the largest as 100, and is null where symmetry forbids the line. Brackets give the direction of the field that is absorbed. Only the main shares of the kinetic energy are given.", "The remaining notes are on the crystal's structure and ground state.", "Pr is calculated as trivalent, with its 4f electrons held in the core, so their moment and levels are left out. Its PAW file is pslibrary's, regenerated with an added f projector that was set by agreement with VASP.", "The gap in r²SCAN+rVV10 is usually too narrow, but the 4f levels that are left out, above all Pr's and Tb's, can really lie inside a wide gap, and make the real one narrower still."], "values": {"infrared_active_lines": 4, "strongest_line_cm-1": 121, "its_intensity_km_per_mol": 691, "total_intensity_km_per_mol": 838, "highest_polar_longitudinal_frequency_cm-1": 198, "lines": [{"frequency_cm-1": 72, "symmetry": "Eu (⊥ c)", "relative_intensity": 0, "raman_active": false, "kinetic_energy": "Rb 74%, Pr 23%"}, {"frequency_cm-1": 109, "symmetry": "A2u (∥ c)", "relative_intensity": 10, "raman_active": false, "kinetic_energy": "Rb 76%, Se 19%"}, {"frequency_cm-1": 121, "symmetry": "Eu (⊥ c)", "relative_intensity": 100, "raman_active": false, "kinetic_energy": "Se 56%, Pr 41%", "motion": "stretches Pr–Se"}, {"frequency_cm-1": 126, "symmetry": "Eg", "relative_intensity": null, "raman_active": true, "kinetic_energy": "Se 100%"}, {"frequency_cm-1": 156, "symmetry": "A1g", "relative_intensity": null, "raman_active": true, "kinetic_energy": "Se 100%"}, {"frequency_cm-1": 171, "symmetry": "A2u (∥ c)", "relative_intensity": 12, "raman_active": false, "kinetic_energy": "Pr 59%, Se 40%", "motion": "stretches Pr–Se"}]}, "structure": {"cell": {"a": 4.37, "c": 23.75}, "sites": [["Rb", "3a", 0, 0, 0], ["Pr", "3b", 0, 0, 0.5], ["Se", "6c", 0, 0, 0.2351]], "relaxed_in": "r²SCAN+rVV10", "starting_structure": "a measured one from the Crystallography Open Database"}, "ground_state": {"method": "r²SCAN+rVV10", "program": "our DFT code", "energy_above_hull_meV_per_atom": 0, "magnetic_order_without_4f_moments": "none"}, "notes_on_the_results": {"notes": ["The Born charges, as means over directions and each element's atoms, are 1.27 for Rb, 3.67 for Pr and −2.47 for Se. A line's dipole needn't follow from the mean Born charges, since their principal values run from 1.01 to 1.79 for Rb, from 1.93 to 4.55 for Pr and from −2.78 to −1.86 for Se."]}, "run_times": {"this_property": ["Our DFT code, r²SCAN+rVV10 finite-difference Γ-point phonons with their ground state (4 atoms, 108 k-points): 77 s on 16 vCPUs (AMD EPYC).", "Our DFT code, r²SCAN DFPT permittivity and Born charges with their ground state (4 atoms, 108 k-points, 256-point k-mesh for the field's response in a reduced basis, 400-point k-mesh for the sum of the electric susceptibility): 1.8 min on 4 vCPUs (AMD EPYC).", "Together these used 28 vCPU-minutes."]}}